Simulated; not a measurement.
{"formula": "CeHf3O8", "space_group": "P1", "property": "piezoelectric response", "method": {"name": "r²SCAN, from the Berry phases and stresses of strained cells, the Born charges and the vibrations at Γ, at 0 K", "program": "dft", "known_error": "In our tests of r²SCAN on three crystals like wurtzite, d₃₃ was 2 to 20% from the measured one, and a soft crystal's coefficients, or those whose electrons' and atoms' parts largely cancel, can be much further off."}, "notes": ["The coefficients are the independent ones of one domain, in Voigt's notation, with x along a and y in the plane of a and b. e is for a held strain, and d for a free crystal.", "The values leave out spin–orbit coupling.", "The remaining notes are on the crystal's structure and ground state.", "The gap in r²SCAN is typically 20 to 30% too narrow, by our tests.", "With spin–orbit coupling a gap in r²SCAN is usually too narrow, so it needn't be nearer the real one than the gap without."], "values": {"largest_longitudinal_e_C_per_m2": 2.05, "largest_longitudinal_d_pC_per_N": 8.4, "largest_shear_d_pC_per_N": 15.7, "size_of_hydrostatic_d_pC_per_N": 7.9, "largest_longitudinal_g_mV_m_per_N": 33.7, "largest_thickness_coupling_k2_percent": 4.6, "largest_shear_thickness_coupling_k2_percent": 4.6, "largest_clamped_film_e31f_C_per_m2": 2.1, "largest_harvesting_figure_GPa": 17.9, "e_C_per_m2": {"e11": 0.28, "e12": 0.18, "e13": 0.88, "e14": 0.23, "e15": 0.31, "e16": 0.49, "e21": -1.39, "e22": -1.45, "e23": -1.41, "e24": 0.63, "e25": 0.54, "e26": 0.58, "e31": 0.15, "e32": 0.43, "e33": 0.95, "e34": -0.08, "e35": -0.03, "e36": 0.46}, "d_pC_per_N": {"d11": -0.5, "d12": -0.7, "d13": 3.2, "d14": 4.3, "d15": 3.6, "d16": 7.0, "d21": -2.5, "d22": -3.0, "d23": -1.7, "d24": 10.2, "d25": 7.1, "d26": 8.5, "d31": -1.0, "d32": 0.3, "d33": 3.2, "d34": -0.4, "d35": 0.1, "d36": 6.0}}, "structure": {"cell": {"a": 5.154, "b": 5.175, "c": 5.311, "alpha": 91.42, "beta": 90.39, "gamma": 91.58}, "sites": [["Ce", "1a", 0, 0, 0], ["Hf", "1a", 0.0246, 0.5139, 0.4563], ["Hf", "1a", 0.4815, 0.5132, 0.9538], ["Hf", "1a", 0.4838, 0.0194, 0.513], ["O", "1a", 0.2192, 0.2694, 0.705], ["O", "1a", 0.244, 0.7559, 0.74], ["O", "1a", 0.2951, 0.7592, 0.2535], ["O", "1a", 0.2996, 0.2706, 0.2233], ["O", "1a", 0.6626, 0.1782, 0.8456], ["O", "1a", 0.7218, 0.6904, 0.6495], ["O", "1a", 0.8116, 0.6293, 0.1434], ["O", "1a", 0.8166, 0.1615, 0.365]], "relaxed_in": "r²SCAN", "starting_structure": "an ordered model of a disordered alloy, made by putting other elements into a structure from the Materials Project or the Crystallography Open Database and relaxing it with the learned potential PET-OMat"}, "ground_state": {"method": "r²SCAN", "program": "dft", "energy_above_hull_meV_per_atom": 56, "magnetic_order": "none"}, "notes_on_the_results": {"notes": ["Elastic constants, with the atoms free and no field: C₁₁ = 389, C₁₂ = 138, C₁₃ = 145, C₂₂ = 377, C₂₃ = 117, C₃₃ = 349, C₄₄ = 74.0, C₅₅ = 104 and C₆₆ = 82.4 GPa, among others.", "The longitudinal e is largest in size along (x, y, z) = (0.00, −0.81, 0.58), at +2.05 C/m². Of that, −0.11 comes from the electrons with the atoms held, and +2.16 from the atoms' shifts.", "A plate's most nearly longitudinal thickness vibration has a coupling k² of up to 4.6%, with the plate's normal along (x, y, z) = (−0.04, −0.74, 0.67). Along it, the static permittivity with the cell held is 30.6, and the stiffness against stretching is 311 GPa. A shear thickness vibration's k² is up to 4.6%, with the normal along (x, y, z) = (0.33, 0.94, −0.12). Its motion is along (x, y, z) = (0.29, −0.02, 0.96), with an e of 0.99 C/m² in size and a stiffness at zero field of 75.4 GPa. The static permittivity along that normal is 30.2.", "In a film that its substrate holds in the plane, the transverse coefficient e₃₁,f, which is the charge on its faces for a stretch in the plane, is up to 2.10 C/m² in size, with the film's normal along (x, y, z) = (0.49, 0.81, 0.33). With that normal, e₃₁,f is −2.10 C/m² for a stretch along (x, y, z) = (0.85, −0.53, 0.02), against −1.18 for one across that. Of the −2.10, 0.00 comes from the electrons with the atoms held, and −2.10 from the atoms' shifts, to which the vibration at 91 cm⁻¹ (43% O, 34% Hf and 23% Ce, by kinetic energy) gives −1.39. The harvesting figure e₃₁,f²/ε is up to 17.9 GPa, with the normal along (x, y, z) = (0.50, 0.76, 0.41), where e₃₁,f is 2.08 C/m² in size and the film's relative permittivity is 27.4.", "In size, the largest longitudinal d is 8.4 pC/N, along (x, y, z) = (0.56, 0.61, 0.57). The largest voltage coefficient g of a plate with electrodes on its faces, which is d over the free crystal's permittivity, both along its normal, is 33.7 mV m/N, along (x, y, z) = (0.54, 0.58, 0.61). The largest shear coefficient of any cut is 15.7 pC/N in size, with the field along (x, y, z) = (0.25, 0.96, 0.10), and the shear in a plane that contains the field. The hydrostatic coefficient, which is the polarisation that an equal pressure on all sides gives, is 7.9 pC/N in size."]}, "run_times": {"this_property": ["r²SCAN DFPT Γ-point phonons, permittivity and Born charges with their ground state (12 atoms, 108 k-points, 144-point k-mesh for the field's response in a reduced basis): 17 min on 16 vCPUs (AMD EPYC).", "r²SCAN single point with Berry-phase polarisation, 13 runs (12 atoms, 5×5×5 k-mesh): 54 to 92 s each on 4 vCPUs (AMD EPYC), summing to 16 min.", "Together these used 5.5 vCPU-hours."]}}